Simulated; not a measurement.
{"formula": "CeNpSe2S", "space_group": "Cmcm", "property": "magnetic ground state among collinear orders", "method": {"name": "r²SCAN+rVV10", "program": "dft", "known_error": "On compounds of Ce, Yb and the actinides in our tests, it told rightly whether a magnet has a net moment or is an antiferromagnet in 29 of 41, and gave moments to 30 of 43 that have no magnetic order."}, "notes": ["The moments are spins alone, and a site's is that within a sphere whose radius is about 0.4 of its atom's shortest bond.", "The values with spin–orbit coupling rest on a further run, with no atom moved and the spins started along c. All the others leave it out. A small change in Ce's spin doesn't show that the coupling matters little.", "The polarisation is averaged over about 0.1 eV.", "r²SCAN leaves the 4f electron of trivalent Ce at the Fermi level, which can make an insulator a metal. A partly filled 4f shell has several states in r²SCAN, and a calculation can end in one that is up to 0.1 eV per atom above the lowest.", "A partly filled 5f shell has several states in r²SCAN, and a calculation can end in one that is up to 0.1 eV per atom above the lowest, with another gap and another ranking of the magnetic orders.", "The moments on neptunium are the spins alone, without the orbital moment, which opposes the spin and is usually as large or larger. The real moments on neptunium, and their order, may be quite different, or they may vanish.", "r²SCAN+rVV10 can give a metal moments that are too large, or that the real one lacks, and can choose the wrong order.", "The moment on Ce is the spin alone, without the orbital moment, which opposes the spin and is usually larger."], "caution": "Some of these results are doubtful; see the notes after them.", "values": {"magnetic_order": "ferromagnetic", "kind_of_order_is_decided_in_this_method": true, "net_moment_μB_per_formula_unit": 5.0, "magnetisation_T": 0.43, "site_moments_μB": {"Ce": 1.02, "Np": 3.59, "Se": -0.05}, "spin_polarisation_at_fermi_level_percent": 100, "whole_band_gap_of_the_insulating_spin_eV": 1.44, "with_spin_orbit": {"sizes_of_spin_moments_μB": {"Ce": 1.02, "Np": 3.44}, "net_spin_moment_μB_per_formula_unit": 4.86}, "without_it_on_the_same_k_points": {"sizes_of_spin_moments_μB": {"Ce": 1.02, "Np": 3.59}, "net_spin_moment_μB_per_formula_unit": 5.0}, "list_of_orders": [{"order": "parallel spins", "energy_meV_per_magnetic_atom": 0}, {"order": "spins opposed in none of the Np–Np pairs at 4.11 Å, none at 4.86 Å, all at 7.02 Å and none of the Ce–Np pairs at 4.28 Å", "energy_meV_per_magnetic_atom": 6.5}, {"order": "spins opposed in none of the Np–Np pairs at 4.11 Å, all at 4.86 Å, all at 7.02 Å and half of the Ce–Np pairs at 4.28 Å", "energy_meV_per_magnetic_atom": 9.3}, {"order": "Ce opposed to Np (spins opposed in none of the Np–Np pairs at 4.11 Å, none at 4.86 Å, none at 7.02 Å and all of the Ce–Np pairs at 4.28 Å)", "energy_meV_per_magnetic_atom": 11.9}, {"order": "spins opposed in all of the Np–Np pairs at 4.11 Å, none at 4.86 Å, half at 7.02 Å and all of the Ce–Np pairs at 4.28 Å", "energy_meV_per_magnetic_atom": 17.6}]}, "structure": {"cell": {"a": 4.128, "b": 13.396, "c": 9.705}, "sites": [["Ce", "4c", 0, 0.2617, 0.25], ["Np", "4a", 0, 0, 0], ["Se", "8f", 0, 0.3538, 0.5667], ["S", "4c", 0, 0.9055, 0.25]], "relaxed_in": "r²SCAN+rVV10", "starting_structure": "a calculated one from the Alexandria database"}, "ground_state": {"method": "r²SCAN+rVV10", "program": "dft", "energy_above_hull_meV_per_atom": 14}, "notes_on_the_results": {"notes": ["By their coarse meshes of k-points, the list's energies can be several meV off.", "This is the lowest state found from nine collinear starts. The list's distances and energies, per Ce or Np atom, are from rougher runs with fewer k-points, on the structure relaxed from parallel spins. With the two compared states relaxed and with the full k-points, the best other state lies 6.2 meV per Ce or Np atom higher. The list leaves out further states, from +9.3 up.", "It is a half-metal, with its gap in the minority spin. r²SCAN puts the filled 5f levels of neptunium too high and the empty ones too low, which can close a gap, and then makes its magnetic order and spin polarisation unreliable.", "The ground state's bands, in r²SCAN+rVV10, touch or overlap only slightly, and that functional can close a real gap.", "Spin–orbit coupling takes the ground state's density of states at the Fermi level from 0.05 to 0.10 per eV per atom."]}}